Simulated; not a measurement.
{"formula": "Ac(CN2)Br", "space_group": "P2_1/m", "property": "effective masses", "method": {"name": "r²SCAN without spin–orbit coupling or phonons, as the bare bands' conductivity masses, averaged over each edge's carriers at 300 K", "program": "The DFT code and BoltzTraP2 26.3.1", "known_error": "In our tests against HSE06 with spin–orbit coupling, r²SCAN's mean masses were 8% off for the electrons of 12 semiconductors and 13% off for the holes of nine, which were mostly too light."}, "notes": ["A carrier's mass is the harmonic mean over directions.", "The distance to the next band is the least at one k-point, among the states within 0.1 eV of the edge.", "Spin–orbit coupling on its heavy atoms can change the masses markedly.", "Coordinates of k are in the reciprocal axes of the conventional cell.", "The remaining notes are on the crystal's structure and ground state.", "The gap in r²SCAN is typically 20 to 30% too narrow, by our tests."], "structure": {"cell": {"a": 5.477, "b": 4.245, "c": 8.043, "beta": 99.76}, "sites": [["Ac", "2e", 0.18, 0.25, 0.2248], ["C", "2e", 0.3458, 0.25, 0.8633], ["N", "2e", 0.1259, 0.25, 0.8831], ["N", "2e", 0.5628, 0.25, 0.8482], ["Br", "2e", 0.7404, 0.25, 0.4519]], "relaxed_in": "r²SCAN", "starting_structure": "a calculated one from the Alexandria database"}, "values": {"electron_mass_mₑ": 1.3, "electron_masses_by_direction_mₑ": {"at 12° from a": 0.64, "at 12° from the normal to the ab plane": 1.9, "along b": 5.6}, "electron_density_of_states_mass_mₑ": 2.7, "effective_density_of_conduction_states_at_300_K_per_cm3": 1.1e+20, "conduction_bottom_at": "Γ", "distance_to_the_next_conduction_band_eV": 0.54, "hole_mass_mₑ": 1.9, "hole_masses_by_direction_mₑ": {"along a": 0.8, "along b": 3.0, "normal to the ab plane": 30}, "hole_density_of_states_mass_mₑ": 2.9, "effective_density_of_valence_states_at_300_K_per_cm3": 1.2e+20, "valence_top_at": "zone-boundary point k = (0.5, 0, −0.5)", "distance_to_the_next_valence_band_eV": 0.0}, "ground_state": {"method": "r²SCAN", "program": "dft", "energy_above_hull_meV_per_atom": 0, "magnetic_order": "none"}, "run_times": {"this_property": ["r²SCAN single point with band energies (10 atoms, 48 k-points, bands at 87 k-points): 15 s on 4 vCPUs (Intel Xeon).", "r²SCAN single point with band energies, 4 runs (10 atoms, 48 k-points): from 10 s (bands at 264 k-points) to 21 s (bands at 320 k-points) on 16 vCPUs, summing to 52 s.", "BoltzTraP2, band interpolation and Boltzmann transport (10 atoms, 5 bands, 607 irreducible k-points): 8 s on 4 vCPUs (AMD EPYC).", "Together these used 15 vCPU-minutes."]}}